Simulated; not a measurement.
{"formula": "Sr2MnPtO6", "space_group": "I4/m", "property": "optical response and colour of a metal", "method": {"name": "r²SCAN+U (U = 1.7 eV on Mn)", "program": "dft", "known_error": "In our tests on 21 metals, its reflectance near 633 nm missed the measured one by 4 percentage points in the median, but by 19 to 28 in copper, TiN and AuAl₂, and in an earlier test by 38 in VN."}, "notes": ["The spectrum is that of independent particles, without local fields or spin–orbit coupling. The free electrons' damping isn't calculated, but taken as 0.1 eV. The transitions between bands are smeared by 0.1 eV, and their lifetimes, which would smooth peaks and dips, are left out.", "A reflectance is a flat surface's at normal incidence, and the colour is that of its mirror reflection in daylight. They and ε are means over polarisations. The film is free-standing and has that mean ε, and the sunlight is AM1.5G. The sphere is far smaller than the wavelength, and a value for a range is a mean over photon energy. The dip is the lowest clear local minimum from 390 to 750 nm, and its place is only rough.", "The lowest plasmon is taken as the first energy at which ε₁ rises through zero with an ε₂ under 2, or under 5 if that zero is sharp.", "The remaining notes are on the crystal's structure and ground state.", "r²SCAN+U can choose the wrong magnetic order, or give one to a crystal that really has none."], "caution": "Some of these results are doubtful; see the notes after them.", "structure": {"cell": {"a": 5.433, "c": 8.023}, "sites": [["Sr", "4d", 0, 0.5, 0.25], ["Mn", "2a", 0, 0, 0], ["Pt", "2b", 0, 0, 0.5], ["O", "4e", 0, 0, 0.2469], ["O", "8h", 0.1943, 0.2934, 0]], "relaxed_in": "r²SCAN+U (U = 1.7 eV on Mn)", "starting_structure": "a calculated one from the Alexandria database"}, "values": {"unscreened_plasma_energy_of_free_electrons_eV": 2.38, "least_unscreened_plasma_energy_over_polarisations_eV": 1.08, "polarisation_of_plasmon_and_onset": "along c", "lowest_plasmon_eV": null, "interband_onset_eV": null, "reflectance_percent": {"450 nm": 19, "550 nm": 21, "633 nm": 27, "650 nm": 28}, "permittivity_at_633_nm": {"ε1": 3.0, "ε2": 5.5}, "dip_in_reflectance": {"wavelength_nm": 430, "reflectance_percent": 18}, "interband_ε2": {"0.5 eV": 6.1, "0.75 eV": 7.7, "1 eV": 7.2, "1.25 eV": 5.6, "1.5 eV": 7.5, "2 eV": 5.2, "3 eV": 3.4, "5 eV": 4.2}, "colour_CIELAB": {"L*": 54, "a*": 5, "b*": 4, "C*": 6}, "sunlight_absorbed_by_an_opaque_piece_percent": 66, "daylight_through_a_10_nm_film_percent": 63, "width_of_hyperbolic_range_eV": 0.53, "absorption_of_a_small_sphere_in_water_um2_per_um3": {"400 to 700 nm": 16, "700 to 1350 nm": 13}, "mean_interband_ε2_from_800_to_2500_nm": 7.0}, "ground_state": {"method": "r²SCAN+U", "program": "dft", "energy_above_hull_meV_per_atom": 68, "magnetic_order": "ferromagnetic", "kind_of_order_is_decided_in_this_method": false}, "notes_on_the_results": {"notes": ["The free electrons' plasma energy is 2.38 eV (1.1 across c and 3.8 along c). The plasmon is given for light polarised along c, where the crystal conducts best. That polarisation's ε₁ first rises through zero at 1.73 eV, but with an ε₂ of 2.8 that is too damped to count as a plasmon. With such a loss a zero counts only if its width is under a fifth of its energy, and this one's width is 0.70 eV. That polarisation has no plasmon up to 24 eV.", "Up to 8 eV, the mean ε₂ of the transitions between bands has 5 peaks, of which the lowest in energy and the most prominent are 7.6 at 0.8 eV, 8.0 at 1.4 eV, 5.3 at 3.4 eV and 6.3 at 4.5 eV. For light polarised along c, the ε₂ of the transitions between bands is already over 1 at 0.3 eV, the lowest energy that is looked at, so no onset is given.", "At 633 nm, depending on the polarisation, it reflects 29% across c and 23% along c, a contrast of 5 points by the unrounded values.", "Between 0.5 and 5 eV, a small sphere of it in water absorbs with its most prominent peak at 1.52 eV, where its cross-section for each volume is 26 μm² per μm³ and ε is −2.9 + 2.5i for the polarisation that absorbs most. By 5 eV that cross-section has risen further, to 51. The sphere's plasmon needs ε₁ near −3.5 and a small ε₂.", "From 0.38 eV to 0.91 eV the crystal is hyperbolic: ε₁ is negative for one polarisation and positive for another, and in both larger in size than ε₂. The loss matters least at 0.53 eV, where ε is 9.1 + 5.2i across c and −37 + 21i along c. Its lower end is set by the positive ε₁, and just beyond it ε is 4.9 + 5.2i across c. Its upper end is set by the negative ε₁, and just beyond it ε is −14 + 14i along c. The next widest such range is from 0.93 to 1.39 eV.", "These are the figures of the magnetic order that is given, and can change much with that order. The plasma energy and colour can be far off if the moments are false. Its free electrons move almost only along one direction. Such a metal often opens a gap by a Peierls distortion, which needs a larger cell or less symmetry than the relaxation allows.", "The remaining notes are on the crystal's structure and ground state.", "The magnetic order is undecided, since the lowest states are too close to rank with confidence.", "The crystal comes out as a metal with its U, which suits insulators: a U favours moments, and an order of charges or orbitals that would open a gap can be missed."]}, "run_times": {"this_property": ["r²SCAN+U single point with independent-particle optics (10 atoms, 784 k-points, 392-point k-mesh for the optics, 106 bands, k·p interpolation between the k-points, spin-polarised): 45 s on 16 vCPUs (AMD EPYC)."]}}